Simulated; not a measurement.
{"formula": "EuAu2GaAl", "space_group": "P4/nmm", "property": "orbital make-up of the electronic states", "method": {"name": "r²SCAN, with Löwdin's projections of the states", "program": "our DFT code", "known_error": "In our tests on 61 crystals, our DFT code and VASP agreed within 0.05 eV on a centre and 1 point on a share nine times in ten, but another choice of orbitals often changes a share by 10 to 60% of itself, and typically moves a centre by 0.1 eV, or by 0.3 for an early metal's d and 0.7 for a metal's p."}, "notes": ["Our DFT code projects the states on free atoms' orbitals, made orthogonal by Löwdin's method, and our own script averages over energy, so counts and shares are approximate.", "A shell's centre is the mean energy of the middle 80% of its filled states, over all its element's atoms, and its marks are the means around their 10% and 90% points. Its count includes its share of the bonds, so a formally empty shell has one too.", "Energies are from the Fermi level, and states are counted down to −12 eV, or −17 for Eu 5d, Ga 4s, Ga 4p and Al 3p. A shell may have gaps between its marks, so its centre is a mean and needn't be a level. Weight in a distant band can pull a mark far out, and the centre too.", "Densities of states are of both spins, and are converged to about 5%, except beside narrow peaks and in dips. Those at the Fermi level are averaged over about 0.1 eV, so beside a steep edge they take in its tail.", "The rest of the states lies in shells that aren't named, such as most elements' outer s, or in no orbital, as between the atoms. Most metals' empty p shells aren't projected on, so their neighbours' counts and shares take in part of that weight.", "The d shell of Eu is wide enough to take in part of the neighbours' states, so its weight in the filled states and at the Fermi level can be too high.", "These states are calculated without spin–orbit coupling, which would split Au 5d and Eu 4f.", "The remaining notes are on the crystal's structure and ground state.", "r²SCAN puts Eu's filled 4f levels too high, which narrows the gap of a compound of divalent Eu or closes it, and its volume can be 5% too small.", "r²SCAN can choose the wrong magnetic order in a metal."], "caution": "The crystal's structure or ground state is in some doubt; see the notes after the results.", "structure": {"origin_choice": 2, "cell": {"a": 4.396, "c": 10.668}, "sites": [["Eu", "2c", 0.25, 0.25, 0.2462], ["Au", "2a", 0.75, 0.25, 0], ["Au", "2c", 0.25, 0.25, 0.6283], ["Ga", "2c", 0.25, 0.25, 0.8672], ["Al", "2b", 0.75, 0.25, 0.5]], "relaxed_in": "r²SCAN", "starting_structure": "a calculated one from the Open Quantum Materials Database"}, "values": {"filled_shells": {"Eu 5d": {"electrons_per_atom": 1.7, "centre_eV": -3.01, "lower_mark_eV": -7.7, "upper_mark_eV": -0.3}, "Eu 4f": {"electrons_per_atom": 6.8, "centre_eV": -0.33, "lower_mark_eV": -0.5, "upper_mark_eV": -0.2}, "Au 5d": {"electrons_per_atom": 9.5, "centre_eV": -5.24, "lower_mark_eV": -6.3, "upper_mark_eV": -3.8}, "Ga 4s": {"electrons_per_atom": 1.3, "centre_eV": -6.59, "lower_mark_eV": -9.0, "upper_mark_eV": -1.5}, "Ga 4p": {"electrons_per_atom": 2.3, "centre_eV": -3.05, "lower_mark_eV": -6.4, "upper_mark_eV": -0.4}, "Al 3p": {"electrons_per_atom": 2.2, "centre_eV": -3.24, "lower_mark_eV": -7.2, "upper_mark_eV": -0.4}}, "states_at_the_fermi_level_per_eV_per_atom": 0.63, "mean_states_per_eV_per_atom_in_ranges_from_the_fermi_level": {"−1.5 to 0 eV": 1.34, "−0.3 to 0 eV": 2.06, "0 to 0.3 eV": 0.48, "0 to 1.5 eV": 0.36}, "shares_at_the_fermi_level_percent": {"Eu 4f": 28, "Eu 5d": 21, "Ga 4p": 19, "Al 3p": 15, "Au 5d": 7, "Ga 4s": 2, "the rest": 8}, "states_at_the_fermi_level_per_eV_per_atom_of_its_element": {"Eu 5d": 0.66, "Eu 4f": 0.9, "Au 5d": 0.11, "Ga 4s": 0.059, "Ga 4p": 0.59, "Al 3p": 0.48}}, "ground_state": {"method": "r²SCAN", "program": "our DFT code", "energy_above_hull_meV_per_atom": 0, "magnetic_order": "antiferromagnetic"}, "notes_on_the_results": {"notes": ["Within 1.5 eV of the Fermi level the density of states, per eV and atom and averaged over about 0.1 eV, is highest (5.43) at −0.35 eV. It stays above half of that from −0.47 to −0.18 eV. Within 1.5 eV of the Fermi level it is lowest (0.28) at +1.30 eV.", "The remaining notes are on the crystal's structure and ground state.", "Spin–orbit coupling takes the ground state's density of states at the Fermi level from 0.63 to 0.89 per eV per atom. So large a change may come from a sharp peak, and is then unreliable."]}, "run_times": {"this_property": ["Our DFT code, r²SCAN single point with density of states (20 atoms, 144 k-points, 726-point k-mesh for the density of states, spin-polarised): 3.2 min on 16 vCPUs (Intel Xeon)."]}}